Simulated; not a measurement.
{"formula": "Ti6IrGa3", "space_group": "P2_1/m", "property": "orbital make-up of the electronic states", "method": {"name": "r²SCAN, with Löwdin's projections of the states", "program": "our DFT code", "known_error": "In our tests on 61 crystals, our DFT code and VASP agreed within 0.05 eV on a centre and 1 point on a share nine times in ten, but another choice of orbitals often changes a share by 10 to 60% of itself, and typically moves a centre by 0.1 eV, or by 0.3 for an early metal's d and 0.7 for a metal's p."}, "notes": ["Our DFT code projects the states on free atoms' orbitals, made orthogonal by Löwdin's method, and our own script averages over energy, so counts and shares are approximate.", "A shell's centre is the mean energy of the middle 80% of its filled states, over all its element's atoms, and its marks are the means around their 10% and 90% points. Its count includes its share of the bonds, so a formally empty shell has one too.", "Energies are from the Fermi level, and states are counted down to −12 eV, or −17 for Ti 3d, Ga 4s and Ga 4p. A shell may have gaps between its marks, so its centre is a mean and needn't be a level. Weight in a distant band can pull a mark far out, and the centre too.", "Densities of states are of both spins, and are converged to about 5%, except beside narrow peaks and in dips. Those at the Fermi level are averaged over about 0.1 eV, so beside a steep edge they take in its tail.", "The rest of the states lies in shells that aren't named, such as most elements' outer s, or in no orbital, as between the atoms. Most metals' empty p shells aren't projected on, so their neighbours' counts and shares take in part of that weight.", "These states are calculated without spin–orbit coupling, which would split Ir 5d.", "The remaining notes are on the crystal's structure and ground state.", "r²SCAN can give a metal moments that are too large, or that the real one lacks, and can choose the wrong order."], "values": {"filled_shells": {"Ti 3d": {"electrons_per_atom": 2.9, "centre_eV": -1.67, "lower_mark_eV": -4.6, "upper_mark_eV": -0.3}, "Ir 5d": {"electrons_per_atom": 7.9, "centre_eV": -3.83, "lower_mark_eV": -4.8, "upper_mark_eV": -2.6}, "Ga 4s": {"electrons_per_atom": 1.2, "centre_eV": -7.04, "lower_mark_eV": -9.0, "upper_mark_eV": -3.8}, "Ga 4p": {"electrons_per_atom": 2.5, "centre_eV": -2.92, "lower_mark_eV": -6.3, "upper_mark_eV": -1.0}}, "states_at_the_fermi_level_per_eV_per_atom": 0.53, "mean_states_per_eV_per_atom_in_ranges_from_the_fermi_level": {"−1.5 to 0 eV": 0.79, "−0.3 to 0 eV": 0.7, "0 to 0.3 eV": 0.67, "0 to 1.5 eV": 1.13}, "shares_at_the_fermi_level_percent": {"Ti 3d": 82, "Ga 4p": 7, "Ir 5d": 5, "Ga 4s": 1, "the rest": 5}, "states_at_the_fermi_level_per_eV_per_atom_of_its_element": {"Ti 3d": 0.72, "Ir 5d": 0.25, "Ga 4s": 0.014, "Ga 4p": 0.13}}, "structure": {"cell": {"a": 7.616, "b": 4.506, "c": 9.594, "beta": 108.47}, "sites": [["Ti", "2e", 0.0403, 0.25, 0.4162], ["Ti", "2e", 0.2528, 0.25, 0.0087], ["Ti", "2e", 0.3468, 0.25, 0.3063], ["Ti", "2e", 0.4314, 0.25, 0.6134], ["Ti", "2e", 0.6493, 0.25, 0.2038], ["Ti", "2e", 0.843, 0.25, 0.8153], ["Ir", "2e", 0.5476, 0.25, 0.9018], ["Ga", "2e", 0.1384, 0.25, 0.7141], ["Ga", "2e", 0.725, 0.25, 0.5195], ["Ga", "2e", 0.9627, 0.25, 0.12]], "relaxed_in": "r²SCAN", "starting_structure": "a calculated one from the Alexandria database"}, "ground_state": {"method": "r²SCAN", "program": "our DFT code", "energy_above_hull_meV_per_atom": 71, "magnetic_order": "ferrimagnetic"}, "notes_on_the_results": {"notes": ["Within 1.5 eV of the Fermi level the density of states, per eV and atom and averaged over about 0.1 eV, is highest (1.39) at +1.15 eV. Within 1.5 eV of the Fermi level it is lowest (0.53) at the Fermi level."]}, "run_times": {"this_property": ["Our DFT code, r²SCAN single point with density of states (20 atoms, 160 k-points, 1,080-point k-mesh for the density of states, spin-polarised): 5.0 min on 16 vCPUs (Intel Xeon)."]}}